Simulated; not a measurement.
{"formula": "Cu3PTe4", "space_group": "Pmn2_1", "property": "band gap", "method": {"name": "HSE06, without phonons or spin–orbit coupling, but for the values that name the coupling", "program": "dft", "known_error": "In our tests on 80 compounds of Cu or Ag, HSE06 missed the measured gap by 0.35 eV on average, and was usually too narrow."}, "notes": ["HSE06's band edges were sought on its k-mesh, at points where the ground state's bands lie at or near their edges, and where its own levels pointed to a narrower gap. So a place that symmetry doesn't fix is usually taken from those bands, and is only rough.", "The change that spin–orbit coupling makes to the gap is from HSE06 made self-consistent with it.", "Coordinates of k are in the reciprocal axes of the conventional cell.", "The remaining notes are on the crystal's structure and ground state.", "r²SCAN+rVV10 puts Cu's and Ag's filled d levels too high, so such a compound's gap is typically 0.6 to 1.1 eV too narrow, and can close."], "caution": "Some of these results are doubtful; see the notes after them.", "structure": {"cell": {"a": 8.271, "b": 7.125, "c": 6.821}, "sites": [["Cu", "2a", 0, 0.1589, 0], ["Cu", "4b", 0.2472, 0.3254, 0.4923], ["P", "2a", 0, 0.8303, 0.4975], ["Te", "2a", 0, 0.1612, 0.6259], ["Te", "2a", 0, 0.8237, 0.1251], ["Te", "4b", 0.2506, 0.6602, 0.6215]], "relaxed_in": "r²SCAN+rVV10", "starting_structure": "a guess, made by putting other elements into another crystal's structure, and relaxing or resizing it with learned potentials"}, "values": {"band_gap_eV": 0.09, "gap_type": "indirect", "valence_top_at": "Γ", "conduction_bottom_at": "near k = (0, 0, 0.37)", "least_direct_gap_eV": 0.38, "least_direct_gap_at": "Γ", "band_gap_with_spin_orbit_eV": 0.0}, "ground_state": {"method": "r²SCAN+rVV10", "program": "dft", "energy_above_hull_meV_per_atom": 61, "band_gap_eV": 0.0, "band_gap_with_spin_orbit_eV": 0.0, "magnetic_order": "none"}, "notes_on_the_results": {"notes": ["With the coupling, any gap is under 0.05 eV."]}, "run_times": {"this_property": ["HSE06 single point with band energies, 3 runs (16 atoms, 54 k-points): from 47 s to 52 s (both of those: bands at 4 k-points) on 32 vCPUs (AMD EPYC), summing to 2.5 min.", "HSE06 single point with band energies, 8 runs (16 atoms): from 36 s (12 k-points, bands at 5 k-points) to 71 s (3×3×3 k-mesh, bands at 7 k-points) on 16 vCPUs, summing to 7.1 min.", "HSE06 single point (16 atoms, 54 k-points): 33 s on 32 vCPUs (AMD EPYC).", "HSE06 single point, 2 runs (16 atoms): 17 s (12 k-points) and 32 s (3×3×3 k-mesh) on 16 vCPUs (AMD EPYC).", "HSE06+SOC single point with band energies (16 atoms, 3×3×3 k-mesh, bands at 2 k-points): 12 min on 8 vCPUs (AMD EPYC).", "Together these used 5.3 vCPU-hours."]}}